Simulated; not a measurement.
{"series": "added X (0.8 per nm², or 1/16 for each (1×1) cell of the unreconstructed face), on bare Ag(100)", "what_changes": "the halogen X", "about": "These values are gathered from the members' own records, and the series may have further members that aren't given here. A pair of members is compared in the methods that have both. The methods disagree on it if two put it in opposite orders, each by more than any stated margin, and it's otherwise too close to tell if one is within that margin. Signs are counted likewise. A percentage is null where the mean size is within the margin. Agreement between methods doesn't show that they're right.", "quantities": [{"quantity": "the mean energy of 1/2 X₂(g) → X(surface), in eV", "methods_and_checks": ["r²SCAN+rVV10, on the lowest structures that a search on learned potentials and DFT's relaxations found. A mean or a change counts from the starting surface. RPBE and rev-vdW-DF2 are single points on the r²SCAN+rVV10 structures and lattice, and of those only rev-vdW-DF2 has dispersion. The cell keeps the untreated lattice, so a modified layer can be strained. Energies have no zero-point, thermal or spin–orbit terms, and none is a barrier. Against measurements, r²SCAN+rVV10 overbound atoms on metals by a mean 12% of their bonds (28% for halogens), where RPBE erred by 5%, and its shifts of levels were off by 38%. Both missed our marks."], "members": [{"member": "F", "note": "The added atoms lie on the surface, and break none of its back bonds.", "r²SCAN+rVV10": -3.05, "RPBE": -2.33, "rev-vdW-DF2": -2.66}, {"member": "Cl", "note": "The added atoms lie on the surface, and break none of its back bonds.", "r²SCAN+rVV10": -2.17, "RPBE": -1.37, "rev-vdW-DF2": -1.78}, {"member": "Br", "note": "The added atoms lie on the surface, and break none of its back bonds.", "r²SCAN+rVV10": -2.09, "RPBE": -1.29, "rev-vdW-DF2": -1.72}, {"member": "I", "note": "The added atoms lie on the surface, and break none of its back bonds.", "r²SCAN+rVV10": -1.96, "RPBE": -1.12, "rev-vdW-DF2": -1.62}], "agreement": {"margin": 0.03, "all methods": {"on_each_member's_sign": {"agree": 4, "disagree": 0}, "on_each_pair's_order": {"agree": 6, "disagree": 0}}, "RPBE against r²SCAN+rVV10": {"on_each_member's_sign": {"agree": 4, "disagree": 0}, "on_each_pair's_order": {"agree": 6, "disagree": 0}, "mean_difference": 0.79, "mean_absolute_difference_as_percent_of_the_mean_size": 34.1, "mean_absolute_difference_in_changes_between_members_as_percent_of_their_mean_size": 10.7}, "rev-vdW-DF2 against r²SCAN+rVV10": {"on_each_member's_sign": {"agree": 4, "disagree": 0}, "on_each_pair's_order": {"agree": 6, "disagree": 0}, "mean_difference": 0.372, "mean_absolute_difference_as_percent_of_the_mean_size": 16.1, "mean_absolute_difference_in_changes_between_members_as_percent_of_their_mean_size": 5.1}}}, {"quantity": "the change of the work function, in eV", "methods_and_checks": ["r²SCAN+rVV10, on the lowest structures that a search on learned potentials and DFT's relaxations found. A mean or a change counts from the starting surface. RPBE and rev-vdW-DF2 are single points on the r²SCAN+rVV10 structures and lattice, and of those only rev-vdW-DF2 has dispersion. The cell keeps the untreated lattice, so a modified layer can be strained. Energies have no zero-point, thermal or spin–orbit terms, and none is a barrier. Against measurements, r²SCAN+rVV10 overbound atoms on metals by a mean 12% of their bonds (28% for halogens), where RPBE erred by 5%, and its shifts of levels were off by 38%. Both missed our marks."], "members": [{"member": "F", "r²SCAN+rVV10": 0.19, "RPBE": 0.19, "rev-vdW-DF2": 0.2}, {"member": "Cl", "r²SCAN+rVV10": 0.25, "RPBE": 0.26, "rev-vdW-DF2": 0.24}, {"member": "Br", "r²SCAN+rVV10": 0.24, "RPBE": 0.24, "rev-vdW-DF2": 0.21}, {"member": "I", "r²SCAN+rVV10": 0.15, "RPBE": 0.16, "rev-vdW-DF2": 0.12}], "agreement": {"margin": 0.03, "all methods": {"on_each_member's_sign": {"agree": 4, "disagree": 0}, "on_each_pair's_order": {"agree": 3, "disagree": 0, "too_close_to_tell": 3}}, "RPBE against r²SCAN+rVV10": {"on_each_member's_sign": {"agree": 4, "disagree": 0}, "on_each_pair's_order": {"agree": 4, "disagree": 0, "too_close_to_tell": 2}, "mean_difference": 0.005, "mean_absolute_difference_as_percent_of_the_mean_size": 2.4, "mean_absolute_difference_in_changes_between_members_as_percent_of_their_mean_size": 11.4}, "rev-vdW-DF2 against r²SCAN+rVV10": {"on_each_member's_sign": {"agree": 4, "disagree": 0}, "on_each_pair's_order": {"agree": 4, "disagree": 0, "too_close_to_tell": 2}, "mean_difference": -0.015, "mean_absolute_difference_as_percent_of_the_mean_size": 9.6, "mean_absolute_difference_in_changes_between_members_as_percent_of_their_mean_size": 40.0}}}, {"quantity": "the energy to take off Ag(g), in eV", "methods_and_checks": ["r²SCAN+rVV10. Each value is one local removal from the lowest structure that a search found, with ligands from within 5 Å. What stays behind was only relaxed, so a value is an upper bound, and can jump by several eV between members with the atom that was within reach and how well its hole heals. All the methods share those structures, so their agreement doesn't make such a jump a trend in etching. None has been checked against a measurement. RPBE and rev-vdW-DF2 are single points on the r²SCAN+rVV10 structures and lattice, and of those only rev-vdW-DF2 has dispersion. The cell keeps the untreated lattice, so a modified layer can be strained. Energies have no zero-point, thermal or spin–orbit terms, and none is a barrier."], "members": [{"member": "F", "note": "Bonds cut: 8 Ag–Ag and 1 Ag–F.", "r²SCAN+rVV10": 3.61, "RPBE": 2.19, "rev-vdW-DF2": 3.13}, {"member": "Cl", "note": "Bonds cut: 8 Ag–Ag and 1 Ag–Cl.", "r²SCAN+rVV10": 3.57, "RPBE": 2.19, "rev-vdW-DF2": 3.1}, {"member": "Br", "note": "Bonds cut: 8 Ag–Ag and 1 Ag–Br.", "r²SCAN+rVV10": 3.58, "RPBE": 2.24, "rev-vdW-DF2": 3.12}, {"member": "I", "note": "Bonds cut: 8 Ag–Ag and 1 Ag–I.", "r²SCAN+rVV10": 3.58, "RPBE": 2.23, "rev-vdW-DF2": 3.13}], "agreement": {"margin": 0.03, "all methods": {"on_each_member's_sign": {"agree": 4, "disagree": 0}, "on_each_pair's_order": {"agree": 0, "disagree": 0, "too_close_to_tell": 6}}, "RPBE against r²SCAN+rVV10": {"on_each_member's_sign": {"agree": 4, "disagree": 0}, "on_each_pair's_order": {"agree": 0, "disagree": 0, "too_close_to_tell": 6}, "mean_difference": -1.37, "mean_absolute_difference_as_percent_of_the_mean_size": 38.3, "mean_absolute_difference_in_changes_between_members_as_percent_of_their_mean_size": null}, "rev-vdW-DF2 against r²SCAN+rVV10": {"on_each_member's_sign": {"agree": 4, "disagree": 0}, "on_each_pair's_order": {"agree": 0, "disagree": 0, "too_close_to_tell": 6}, "mean_difference": -0.465, "mean_absolute_difference_as_percent_of_the_mean_size": 13.0, "mean_absolute_difference_in_changes_between_members_as_percent_of_their_mean_size": null}}}, {"quantity": "the energy to take off AgX(g), in eV", "methods_and_checks": ["r²SCAN+rVV10. Each value is one local removal from the lowest structure that a search found, with ligands from within 5 Å. What stays behind was only relaxed, so a value is an upper bound, and can jump by several eV between members with the atom that was within reach and how well its hole heals. All the methods share those structures, so their agreement doesn't make such a jump a trend in etching. None has been checked against a measurement. RPBE and rev-vdW-DF2 are single points on the r²SCAN+rVV10 structures and lattice, and of those only rev-vdW-DF2 has dispersion. The cell keeps the untreated lattice, so a modified layer can be strained. Energies have no zero-point, thermal or spin–orbit terms, and none is a barrier."], "members": [{"member": "Cl", "note": "Bonds cut: 8 Ag–Ag and 3 Ag–Cl. It had 1 of its 1 ligand already.", "r²SCAN+rVV10": 3.87, "RPBE": 2.02, "rev-vdW-DF2": 3.24}, {"member": "Br", "note": "Bonds cut: 8 Ag–Ag and 3 Ag–Br. It had 1 of its 1 ligand already.", "r²SCAN+rVV10": 3.9, "RPBE": 2.05, "rev-vdW-DF2": 3.28}, {"member": "I", "note": "Bonds cut: 8 Ag–Ag and 3 Ag–I. It had 1 of its 1 ligand already.", "r²SCAN+rVV10": 3.94, "RPBE": 2.03, "rev-vdW-DF2": 3.32}], "agreement": {"margin": 0.03, "all methods": {"on_each_member's_sign": {"agree": 3, "disagree": 0}, "on_each_pair's_order": {"agree": 0, "disagree": 0, "too_close_to_tell": 3}}, "RPBE against r²SCAN+rVV10": {"on_each_member's_sign": {"agree": 3, "disagree": 0}, "on_each_pair's_order": {"agree": 0, "disagree": 0, "too_close_to_tell": 3}, "mean_difference": -1.87, "mean_absolute_difference_as_percent_of_the_mean_size": 47.9, "mean_absolute_difference_in_changes_between_members_as_percent_of_their_mean_size": 85.7}, "rev-vdW-DF2 against r²SCAN+rVV10": {"on_each_member's_sign": {"agree": 3, "disagree": 0}, "on_each_pair's_order": {"agree": 2, "disagree": 0, "too_close_to_tell": 1}, "mean_difference": -0.623, "mean_absolute_difference_as_percent_of_the_mean_size": 16.0, "mean_absolute_difference_in_changes_between_members_as_percent_of_their_mean_size": 14.3}}}]}